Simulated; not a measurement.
{"formula": "Mg2ZrAg3", "space_group": "P4/mmm", "property": "plasma frequency and Fermi velocity", "method": {"name": "r²SCAN", "program": "The DFT code and BoltzTraP2 26.3.1", "known_error": "In our tests on 28 metals, its plasma frequencies missed the measured ones by 13% in the median and were mostly too high, most of all in the magnets Fe and FeSn, at 1.7 and 2.6 times the measured."}, "notes": ["BoltzTraP2 interpolated the bands from 638 irreducible k-points. The sums over the Fermi surface are at 300 K, without spin–orbit coupling. The plasma frequency is Drude's, unscreened. All electrons are taken to have one mean free path λ, which isn't calculated. Correlations that make electrons heavier are left out.", "These are the figures of the magnetic order that is given, and can change much with that order.", "The remaining notes are on the crystal's structure and ground state.", "r²SCAN can give a metal moments that are too large, or that the real one lacks, and can choose the wrong order."], "values": {"plasma_frequency_eV": 5.39, "rms_fermi_velocity_1e5_m_per_s": 6.94, "resistivity_times_mean_free_path_1e-16_ohm_m2": 12.2, "lowest_plasma_frequency_eV": 3.72, "highest_plasma_frequency_eV": 6.06, "resistivity_times_mean_free_path_along_best_axis_1e-16_ohm_m2": 9.76, "resistivity_times_mean_free_path_along_worst_axis_1e-16_ohm_m2": 25.0}, "structure": {"cell": {"a": 3.229, "c": 10.765}, "sites": [["Mg", "2g", 0, 0, 0.3391], ["Zr", "1a", 0, 0, 0], ["Ag", "1d", 0.5, 0.5, 0.5], ["Ag", "2h", 0.5, 0.5, 0.1824]], "relaxed_in": "r²SCAN", "starting_structure": "a calculated one from the Alexandria database"}, "ground_state": {"method": "r²SCAN", "program": "dft", "energy_above_hull_meV_per_atom": 39, "magnetic_order": "antiferromagnetic"}, "notes_on_the_results": {"notes": ["The plasma frequency is 6.06 eV in the ab plane and 3.72 along c, with a root mean square of 5.39. On their own k-mesh, these sums have 0.43 states per eV and atom at the Fermi level.", "The resistivity times λ is 9.76 × 10⁻¹⁶ Ω m² in the ab plane and 25.0 along c, with a harmonic mean of 12.2."]}, "run_times": {"this_property": ["r²SCAN single point with band energies, 8 runs (12 atoms, 512 k-points, spin-polarised): from 30 s (bands at 56 k-points) to 55 s (bands at 320 k-points) on 16 vCPUs (AMD EPYC), summing to 5.4 min.", "BoltzTraP2, band interpolation and Boltzmann transport, 4 runs (12 atoms, 18 bands): from 15 s (56 irreducible k-points) to 17 s (638 irreducible k-points) on 4 vCPUs (Intel Xeon), summing to 63 s.", "Together these used 91 vCPU-minutes."]}}